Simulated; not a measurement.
{"formula": "GaZrSbO6", "space_group": "P4_2nm", "property": "phonon spectrum", "method": {"name": "harmonic phonons by finite displacements in r²SCAN", "program": "The DFT code for the forces and phonopy 4.13 for the interpolation, with our own scripts for the force constants and sums", "known_error": "In our tests of r²SCAN on insulators without moments, the highest optical frequency at Γ, without any longitudinal shift, was typically 1.3% from the measured one (91 crystals) and the entropy at 298 K 1.2% (62), with nine in ten within about 6 and 4%, but one soft polar mode was 30% too low."}, "notes": ["The force constants are from frozen waves at 6 distinct wavevectors, on a superlattice that is at least 9 Å across.", "The LO–TO splitting is from Born charges and ε∞ found by perturbation theory with r²SCAN.", "On a superlattice under 10 Å across the displacements may be off by 5% or more, since it has few of the long waves on which they rest.", "The sums over the modes are given whether or not the crystal survives to each temperature, and leave out anharmonicity and thermal expansion.", "An instability between the calculated wavevectors could be missed, as could a weak one to a uniform strain.", "The Debye temperature is that of a Debye spectrum with the same mean frequency, and can lie far from the usual one, which rests on the sound waves.", "The dispersion's lines are in the reciprocal axes of the conventional cell, and run from Γ up to the wave that doubles the primitive cell. A point with * is interpolated, which is least sure for the lowest branches, and can make a real mode imaginary. At ζ = 0 the longitudinal modes have their shift for that direction. On a superlattice under 10 Å across, a low mode with * can be off by half or more, as one was in our test of HfVGe.", "The values leave out spin–orbit coupling.", "The remaining notes are on the crystal's structure and ground state.", "The gap in r²SCAN is typically 20 to 30% too narrow, by our tests."], "values": {"has_imaginary_modes": false, "highest_frequency_cm-1": 804, "optical_frequencies_at_gamma_cm-1": [85, 85, 130, 132, 132, 155, 194, 194, 204, 215, 215, 245, 254, 265, 265, 275, 276, 276, 285, 289, 292, 292, 315, 315, 331, 383, 403, 410, 410, 410, 458, 458, 498, 498, 502, 520, 521, 544, 544, 565, 569, 569, 602, 602, 626, 665, 671, 692, 693, 781, 801], "frequencies_at_zone_boundary_cm-1": {"Z": [59, 59, 70, 70, 126, 126, 144, 144, 158, 158, 187, 187, 214, 214, 219, 219, 262, 262, 280, 280, 294, 294, 302, 302, 307, 307, 322, 322, 400, 400, 405, 405, 463, 463, 494, 494, 510, 510, 538, 538, 545, 545, 570, 570, 601, 601, 640, 640, 685, 685, 700, 700, 796, 796], "A": [68, 68, 96, 96, 121, 121, 169, 190, 192, 192, 199, 207, 207, 209, 235, 235, 244, 245, 265, 265, 276, 289, 296, 307, 321, 329, 338, 338, 371, 371, 415, 415, 428, 458, 480, 481, 481, 482, 494, 519, 519, 543, 555, 555, 576, 576, 600, 600, 674, 680, 740, 748, 794, 797], "M": [68, 68, 90, 90, 122, 122, 137, 137, 173, 173, 206, 206, 242, 242, 245, 245, 280, 280, 281, 281, 282, 282, 291, 291, 303, 303, 323, 323, 375, 375, 414, 414, 430, 430, 479, 479, 486, 486, 523, 523, 525, 525, 553, 553, 573, 573, 602, 602, 679, 679, 742, 742, 796, 796], "X": [110, 110, 134, 134, 148, 148, 155, 155, 162, 162, 177, 177, 208, 208, 228, 228, 255, 255, 277, 277, 287, 287, 303, 303, 317, 317, 340, 340, 378, 378, 398, 398, 445, 445, 470, 470, 475, 475, 510, 510, 531, 531, 596, 596, 625, 625, 646, 646, 670, 670, 742, 742, 783, 783], "R": [121, 121, 128, 128, 146, 146, 155, 155, 169, 169, 185, 185, 222, 222, 226, 226, 248, 248, 267, 267, 274, 274, 287, 287, 333, 333, 347, 347, 371, 371, 400, 400, 431, 431, 469, 469, 487, 487, 517, 517, 532, 532, 596, 596, 627, 627, 646, 646, 663, 663, 758, 758, 769, 769]}, "dispersion_cm-1": {"(ζ, 0, 0)": {"ζ = 0": [0, 0, 0, 85, 89, 130, 132, 132, 155, 194, 203, 204, 215, 225, 245, 254, 265, 269, 275, 276, 285, 289, 290, 292, 308, 315, 331, 374, 383, 403, 409, 410, 417, 458, 459, 498, 502, 520, 521, 524, 544, 545, 565, 569, 582, 602, 626, 665, 671, 692, 693, 769, 781, 801], "ζ = 1/4*": [67, 87, 106, 109, 115, 125, 138, 148, 158, 186, 186, 193, 201, 218, 239, 242, 253, 270, 280, 281, 293, 293, 296, 302, 305, 314, 324, 367, 377, 395, 396, 408, 430, 458, 460, 476, 486, 493, 516, 519, 538, 539, 580, 590, 605, 608, 622, 666, 679, 685, 704, 768, 776, 794], "ζ = 1/2": [110, 110, 134, 134, 148, 148, 155, 155, 162, 162, 177, 177, 208, 208, 228, 228, 255, 255, 277, 277, 287, 287, 303, 303, 317, 317, 340, 340, 378, 378, 398, 398, 445, 445, 470, 470, 475, 475, 510, 510, 531, 531, 596, 596, 625, 625, 646, 646, 670, 670, 742, 742, 783, 783]}, "(ζ, ζ, 0)": {"ζ = 0": [0, 0, 0, 85, 89, 130, 132, 132, 155, 194, 203, 204, 215, 225, 245, 254, 265, 269, 275, 276, 285, 289, 290, 292, 308, 315, 331, 374, 383, 403, 409, 410, 417, 458, 459, 498, 502, 520, 521, 524, 544, 545, 565, 569, 582, 602, 626, 665, 671, 692, 693, 769, 781, 801], "ζ = 1/4*": [65, 85, 88, 127, 132, 138, 148, 156, 167, 181, 184, 193, 210, 212, 230, 243, 264, 266, 282, 283, 286, 291, 293, 307, 307, 317, 322, 355, 368, 389, 392, 416, 425, 451, 465, 474, 481, 505, 509, 514, 530, 550, 566, 573, 601, 605, 622, 653, 662, 685, 728, 750, 781, 804], "ζ = 1/2": [68, 68, 90, 90, 122, 122, 137, 137, 173, 173, 206, 206, 242, 242, 245, 245, 280, 280, 281, 281, 282, 282, 291, 291, 303, 303, 323, 323, 375, 375, 414, 414, 430, 430, 479, 479, 486, 486, 523, 523, 525, 525, 553, 553, 573, 573, 602, 602, 679, 679, 742, 742, 796, 796]}, "(0, 0, ζ)": {"ζ = 0": [0, 0, 0, 85, 85, 130, 132, 132, 155, 194, 194, 204, 215, 215, 245, 254, 265, 265, 275, 276, 276, 285, 292, 292, 307, 315, 315, 331, 383, 409, 410, 410, 458, 458, 498, 498, 502, 516, 521, 544, 544, 559, 569, 569, 602, 602, 626, 665, 671, 689, 693, 705, 791, 801], "ζ = 1/4*": [35, 35, 74, 81, 81, 129, 129, 137, 170, 185, 190, 190, 212, 218, 218, 256, 262, 262, 264, 280, 280, 294, 294, 303, 313, 313, 319, 320, 389, 407, 408, 408, 460, 460, 496, 496, 505, 514, 526, 545, 545, 552, 570, 570, 601, 601, 630, 653, 679, 688, 696, 704, 793, 800], "ζ = 1/2": [59, 59, 70, 70, 126, 126, 144, 144, 158, 158, 187, 187, 214, 214, 219, 219, 262, 262, 280, 280, 294, 294, 302, 302, 307, 307, 322, 322, 400, 400, 405, 405, 463, 463, 494, 494, 510, 510, 538, 538, 545, 545, 570, 570, 601, 601, 640, 640, 685, 685, 700, 700, 796, 796]}}, "density_of_states": {"bin_width_cm-1": 50, "percent_of_modes": [0, 4, 9, 10, 8, 13, 8, 6, 5, 9, 7, 6, 5, 5, 3, 4, 0]}, "mean_frequency_cm-1": 382, "mean_frequency_by_element_cm-1": {"Ga": 216, "Zr": 219, "Sb": 240, "O": 461}, "debye_temperature_of_the_mean_frequency_K": 733, "widest_gap_cm-1": 0, "zero_point_energy_meV_per_atom": 71.1, "vibrational_free_energy_meV_per_atom": {"50 K": 71, "100 K": 70, "200 K": 62, "298 K": 48, "600 K": -31, "1000 K": -192}, "vibrational_entropy_J_per_K_mol_atoms": {"50 K": 0.8, "100 K": 3.6, "200 K": 10.8, "298 K": 17.4, "600 K": 32.1, "1000 K": 44.2}, "isochoric_heat_capacity_J_per_K_mol_atoms": {"50 K": 2.0, "100 K": 6.8, "200 K": 14.3, "298 K": 18.5, "600 K": 22.9, "1000 K": 24.2}, "isochoric_specific_heat_at_298_K_J_per_g_K": 0.44, "mean_on_site_force_constant_N_per_m": {"Ga": 228, "Zr": 344, "Sb": 566, "O": 231}, "rms_displacement_along_one_axis_at_298_K_Å": {"Ga": 0.063, "Zr": 0.064, "Sb": 0.053, "O": 0.073}, "rms_displacement_along_one_axis_at_0_K_Å": {"Ga": 0.037, "Zr": 0.034, "Sb": 0.028, "O": 0.053}, "rms_displacement_by_axis_at_298_K_Å": {"Ga": {"c": 0.055, "perpendicular to c": 0.067}, "Zr": {"c": 0.054, "perpendicular to c": 0.069}, "Sb": {"c": 0.048, "perpendicular to c": 0.055}, "O": {"c": 0.066, "perpendicular to c": 0.077}}}, "structure": {"cell": {"a": 4.706, "c": 9.338}, "sites": [["Ga", "2a", 0, 0, 0], ["Zr", "2a", 0, 0, 0.3316], ["Sb", "2a", 0, 0, 0.6668], ["O", "4c", 0.1866, 0.1866, 0.8327], ["O", "4c", 0.1992, 0.1992, 0.5075], ["O", "4c", 0.2007, 0.2007, 0.161]], "relaxed_in": "r²SCAN", "starting_structure": "a calculated one from the Alexandria database"}, "ground_state": {"method": "r²SCAN", "program": "dft", "energy_above_hull_meV_per_atom": 49, "magnetic_order": "none"}, "notes_on_the_results": {"notes": ["The optical frequencies at Γ are without the shift of the longitudinal modes, which takes none above the highest.", "The zone's boundary is listed only where a wave doubles the cell. The softest mode there has 42% of its kinetic energy on Zr, 28% on Sb, 15% on Ga and 15% on O, and moves the atoms mostly perpendicular to c. Zr moves furthest.", "The spectrum has no gap wider than 6 cm⁻¹."]}, "run_times": {"this_property": ["r²SCAN single point, 19 runs (18 atoms, 64 k-points): 14 to 21 s each on 4 vCPUs (AMD EPYC), summing to 5.7 min.", "r²SCAN single point, 55 runs (36 atoms, 32 k-points): 9 to 20 s each on 16 vCPUs (AMD EPYC), summing to 14 min.", "r²SCAN DFPT permittivity and Born charges with their ground state (18 atoms, 75 k-points, further k-points of its own for the field's response): 15 s on 16 vCPUs (AMD EPYC).", "phonopy, phonon spectrum and thermal properties from given force constants (18 atoms): 3 s on 4 vCPUs (AMD EPYC).", "phonopy, phonon density of states from given force constants (18 atoms): 2 s on 4 vCPUs (AMD EPYC).", "phonopy, phonon dispersion from given force constants (18 atoms): 2 s on 4 vCPUs (AMD EPYC).", "Together these used 4.2 vCPU-hours."]}}